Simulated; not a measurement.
{"formula": "Cr3(PO4)2", "space_group": "P-1", "property": "magnetic ground state among collinear orders", "method": {"name": "r²SCAN+U (U = 1 eV on Cr)", "program": "dft", "known_error": "On oxides and halides with a U in our tests, it told rightly whether a magnet has a net moment or is an antiferromagnet in 158 of 184, missed measured ordered moments by 0.3 μB on average, and gave an order to 10 of 11 that really have none. Its competing phases and elements may have used any of our builds. Put on one zero, their energies agreed within 0.13 meV per atom in nine of ten, but about one magnetic run in fifty ended in another state."}, "notes": ["The moments are spins alone, and a site's is that within a sphere whose radius is about 0.4 of its atom's shortest bond.", "A label such as Cr1 counts that element's sites, in the structure's order.", "In our tests on oxides, the gap in r²SCAN with a U missed measured ones by 0.5 eV on average, and was about as often too wide as too narrow."], "caution": "Some of these results are doubtful; see the notes after them.", "structure": {"cell": {"a": 4.929, "b": 5.5, "c": 6.355, "alpha": 74.17, "beta": 87.67, "gamma": 69.36}, "sites": [["Cr", "1a", 0, 0, 0], ["Cr", "2i", 0.273, 0.2164, 0.3205], ["P", "2i", 0.3615, 0.3393, 0.7826], ["O", "2i", 0.1626, 0.6214, 0.6638], ["O", "2i", 0.2336, 0.2309, 0.0019], ["O", "2i", 0.3332, 0.6674, 0.1704], ["O", "2i", 0.3714, 0.1385, 0.6459]], "relaxed_in": "r²SCAN+U (U = 1 eV on Cr)", "starting_structure": "a calculated one from the Open Quantum Materials Database"}, "values": {"magnetic_order": "antiferromagnetic", "kind_of_order_is_decided_in_this_method": true, "net_moment_μB_per_formula_unit": 0.0, "site_moments_μB": {"Cr1": [3.04, -3.04], "Cr2": [3.1, -3.1]}, "list_of_orders": [{"order": "the ground state's order (spins opposed in all of the Cr2–Cr2 pairs at 3.13 Å, all of the Cr1–Cr2 pairs at 3.24 Å, all at 3.93 Å and all at 3.97 Å)", "energy_meV_per_magnetic_atom": -31}, {"order": "spins opposed in all of the Cr2–Cr2 pairs at 3.13 Å, all of the Cr1–Cr2 pairs at 3.24 Å, none at 3.93 Å and all at 3.97 Å", "energy_meV_per_magnetic_atom": -31}, {"order": "spins opposed in all of the Cr2–Cr2 pairs at 3.13 Å, all of the Cr1–Cr2 pairs at 3.24 Å, all at 3.93 Å and none at 3.97 Å", "energy_meV_per_magnetic_atom": -30}, {"order": "parallel spins", "energy_meV_per_magnetic_atom": 0}]}, "ground_state": {"method": "r²SCAN+U", "program": "dft", "energy_above_hull_meV_per_atom": 40}, "notes_on_the_results": {"notes": ["By their coarse meshes of k-points, the list's energies can be several meV off.", "Spins are opposed in all of the Cr2–Cr2 pairs at 3.09 Å and in all of the Cr1–Cr2 pairs at 3.17 Å. The spins form alternating (001) layers, 2.0 to 2.2 Å apart.", "This is the lowest state found from 17 collinear starts. The list's distances and energies, per Cr, are from rougher runs with fewer k-points, on the structure relaxed from parallel spins. With the two compared states relaxed and with the full k-points, this state lies 37 meV per Cr below parallel spins. The list leaves out further states, from −29 up.", "The electrons with a U may settle in several states, and this is the lowest that a search found in this cell."]}}